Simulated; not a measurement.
{"material": "monolayer ZrNCl on Ru(10-11)", "family": "contacts to monolayer semiconductors", "design": {"channel": "ZrNCl", "contact": "Ru", "face": "(10-11)"}, "system": "monolayer ZrNCl on Ru(10-11)", "channel": "ZrNCl", "contact": "Ru", "contact_structure": "hcp", "contact_face": "(10-11)", "method": "One unstrained sheet on a slab of the contact, relaxed in r²SCAN+rVV10 by our DFT code, with 0.1 eV of Gaussian smearing, from a structure that the learned potential PET-MAD had chosen and relaxed. The free sheet's HSE06 band edges, with spin–orbit shifts from r²SCAN in VASP, are placed by the electrostatic potential at the sheet's innermost atoms. The values are the cells' weighted mean.", "check_against_measurements": {"summary": "Against published spectra of 18 monolayers on clean conductors (such as those of Bruix et al.), hole barriers were 0.20 eV off (root mean square, and 0.64 at worst), and the change from one channel to another 0.13 eV off, while three monolayer transistors' electron barriers (Xing et al. and Liu et al.) were 0.16 to 0.63 eV under the calculated ones. The change from one contact to another is much less sure: in those spectra it was 0.23 eV off, no better than predicting no change (0.20), and in devices, mostly of thicker flakes that were calculated as one sheet, it was 0.34 eV off against 0.42, a gain that rests on one laboratory's series, with only 5 of 14 large calculated changes measured at half their size or more. One more measured contact gave no result, as its relaxation didn't settle. A later comparison, with one spectrum each of MoSSe, WSSe, PtTe₂, phosphorene, arsenene and PbI₂ (such as that of Sakano et al.), was worse: their hole barriers were 0.38 eV off (0.73 for phosphorene), and a change of channel 0.41 eV, against 0.73 for predicting none. Beyond those, only the dichalcogenides of Mo and W, PtSe₂, InSe and GaSe were compared. The other properties, the metallic compounds and most of the other contacts weren't.", "properties": {"electron barrier": {"bar": "missed, with an error of 0.23 eV in a change of contact in spectra, against 0.20 for predicting no change, though it met the bar in devices and, over all the spectra, for a change of channel", "least_change_taken_as_resolved": "0.45 eV"}, "hole barrier": {"bar": "missed, with an error of 0.23 eV in a change of contact in spectra, against 0.20 for predicting no change, though it met the bar in devices and, over all the spectra, for a change of channel", "least_change_taken_as_resolved": "0.45 eV"}}, "failed": {"a barrier's change between two contacts, against spectra": "an error in a change of 0.23 eV, against a bar of 0.40 and 0.20 for predicting no change, though it beat that against devices"}}, "limits": "This is an ideal, clean and static contact to an undoped sheet, unlike a metal that is evaporated straight onto one. The free sheet's edges are moved rigidly, which leaves out the contact's screening of the gap and the mixing of their states. Barriers read from transistors can be far lower. Only pure Fe, Co and Ni have spin, and no charge density wave is looked for, though a contact's free top layer can relax into one. The sheet can shift one thin slab's work function by up to about 0.3 eV.", "definitions": "The electron barrier is the sheet's conduction edge less the Fermi level, and the hole barrier the Fermi level less its valence edge. The spacing is between the two facing planes of atoms. The work of separation parts the two without letting either relax.", "free_sheet": {"structure": "β", "lattice_A": [3.604, 3.604], "ionisation_energy_eV": 7.379, "electron_affinity_eV": 4.498}, "values": {"electron_barrier_eV": 0.111, "hole_barrier_eV": 2.77, "work_function_of_slab_underside_eV": 5.054, "vacuum_level_change_on_adding_sheet_eV": -0.358, "rigid_work_of_separation_J_per_m2": 0.487, "spacing_between_outer_planes_A": 2.689}, "cells": [{"contact_thickness": "10 planes", "contact_strains": [0.0399, -0.0354], "area_A2": 78.73, "weight": 0.5, "values": {"electron_barrier_eV": 0.113, "hole_barrier_eV": 2.768, "work_function_of_slab_underside_eV": 5.046, "vacuum_level_change_on_adding_sheet_eV": -0.349, "rigid_work_of_separation_J_per_m2": 0.482, "spacing_between_outer_planes_A": 2.695}, "largest_force_eV_per_A": 0.013, "structure_from_learned_potential": {"cell_A": [[0.0, 6.242, 0.0], [-12.613, -3.121, 0.0], [0.0, 0.0, 31.314]], "symbols": ["Zr", "Zr", "N", "N", "Cl", "Cl", "Zr", "Zr", "N", "N", "Cl", "Cl", "Zr", "Zr", "N", "N", "Cl", "Cl", "Zr", "Zr", "N", "N", "Cl", "Cl", "Zr", "Zr", "N", "N", "Cl", "Cl", "Zr", "Zr", "N", "N", "Cl", "Cl", "Zr", "Zr", "N", "N", "Cl", "Cl", "Ru", "Ru", "Ru", "Ru", "Ru", "Ru", "Ru", "Ru", "Ru", "Ru", "Ru", "Ru", "Ru", "Ru", "Ru", "Ru", "Ru", "Ru", "Ru", "Ru", "Ru", "Ru", "Ru", "Ru", "Ru", "Ru", "Ru", "Ru", "Ru", "Ru", "Ru", "Ru", "Ru", "Ru", "Ru", "Ru", "Ru", "Ru", "Ru", "Ru", "Ru", "Ru", "Ru", "Ru", "Ru", "Ru", "Ru", "Ru", "Ru", "Ru", "Ru", "Ru", "Ru", "Ru", "Ru", "Ru", "Ru", "Ru", "Ru", "Ru"], "positions_A": [[-15.688, 0.357, 22.516], [-13.907, 1.412, 19.904], [-15.682, 0.35, 20.325], [-13.89, 1.406, 22.048], [-15.694, 2.438, 24.314], [-15.674, 2.407, 18.042], [-12.091, 0.364, 22.501], [-10.28, 1.387, 19.897], [-12.103, 0.376, 20.28], [-10.28, 1.381, 22.031], [-12.082, 2.436, 24.302], [-12.137, 2.533, 17.957], [-13.89, 3.486, 22.511], [-12.094, 4.528, 19.9], [-13.888, 3.488, 20.314], [-12.087, 4.531, 22.042], [-13.891, 5.561, 24.309], [-13.95, 5.526, 17.959], [-8.483, 0.343, 22.504], [-6.684, 1.398, 19.911], [-8.471, 0.332, 20.292], [-6.688, 1.391, 22.045], [-8.494, 2.424, 24.302], [-8.491, 2.444, 18.059], [-10.292, 3.471, 22.503], [-8.49, 4.492, 19.905], [-10.303, 3.463, 20.309], [-8.488, 4.5, 22.042], [-10.287, 5.554, 24.302], [-10.32, 5.537, 18.044], [-4.88, 0.356, 22.511], [-3.078, 1.396, 19.903], [-4.889, 0.359, 20.298], [-3.085, 1.392, 22.049], [-4.891, 2.432, 24.31], [-4.817, 2.481, 18.015], [-6.678, 3.473, 22.511], [-4.868, 4.515, 19.909], [-6.671, 3.473, 20.312], [-4.877, 4.518, 22.051], [-6.692, 5.55, 24.306], [-6.633, 5.48, 17.95], [0.032, 0.009, 15.381], [-2.07, 1.604, 15.378], [-4.209, 3.124, 15.374], [-6.29, -1.507, 15.385], [-8.396, 0.019, 15.322], [-10.479, 1.574, 15.328], [-10.851, -0.991, 15.107], [-0.338, 3.689, 15.066], [-2.437, 5.26, 15.11], [-4.547, 0.573, 15.062], [-6.66, 2.135, 15.061], [-8.748, 3.688, 15.076], [-10.831, 3.244, 13.4], [-0.321, 1.684, 13.4], [-2.423, 3.244, 13.4], [-4.525, 4.805, 13.4], [-6.627, 0.124, 13.4], [-8.729, 1.684, 13.4], [-9.133, -0.896, 13.089], [-11.235, 0.664, 13.089], [-0.724, 5.346, 13.089], [-2.826, 0.664, 13.089], [-4.929, 2.225, 13.089], [-7.031, 3.785, 13.089], [-9.05, 3.368, 11.332], [-11.152, -1.313, 11.332], [-0.641, 3.368, 11.332], [-2.743, 4.928, 11.332], [-4.845, 0.247, 11.332], [-6.948, 1.808, 11.332], [-7.351, -0.773, 11.014], [-9.453, 0.788, 11.014], [-11.556, 2.348, 11.014], [-1.045, 0.788, 11.014], [-3.147, 2.348, 11.014], [-5.249, 3.909, 11.014], [-7.268, 3.492, 9.251], [-9.37, -1.19, 9.251], [-11.472, 0.371, 9.251], [-0.962, 5.052, 9.251], [-3.064, 0.371, 9.251], [-5.166, 1.931, 9.251], [-5.57, -0.649, 8.959], [-7.672, 0.911, 8.959], [-9.774, 2.472, 8.959], [-11.876, -2.21, 8.959], [-1.366, 2.472, 8.959], [-3.468, 4.032, 8.959], [-5.486, 3.615, 7.262], [-7.589, -1.066, 7.262], [-9.691, 0.494, 7.262], [-11.793, 2.055, 7.262], [-1.282, 0.494, 7.262], [-3.384, 2.055, 7.262], [-3.788, -0.526, 7.0], [-5.89, 1.035, 7.0], [-7.992, 2.595, 7.0], [-10.095, -2.086, 7.0], [-12.197, -0.526, 7.0], [-1.686, 4.156, 7.0]]}, "structure_after_dft": {"cell_A": [[0.0, 6.242, 0.0], [-12.613, -3.121, 0.0], [0.0, 0.0, 31.314]], "symbols": ["Zr", "Zr", "N", "N", "Cl", "Cl", "Zr", "Zr", "N", "N", "Cl", "Cl", "Zr", "Zr", "N", "N", "Cl", "Cl", "Zr", "Zr", "N", "N", "Cl", "Cl", "Zr", "Zr", "N", "N", "Cl", "Cl", "Zr", "Zr", "N", "N", "Cl", "Cl", "Zr", "Zr", "N", "N", "Cl", "Cl", "Ru", "Ru", "Ru", "Ru", "Ru", "Ru", "Ru", "Ru", "Ru", "Ru", "Ru", "Ru", "Ru", "Ru", "Ru", "Ru", "Ru", "Ru", "Ru", "Ru", "Ru", "Ru", "Ru", "Ru", "Ru", "Ru", "Ru", "Ru", "Ru", "Ru", "Ru", "Ru", "Ru", "Ru", "Ru", "Ru", "Ru", "Ru", "Ru", "Ru", "Ru", "Ru", "Ru", "Ru", "Ru", "Ru", "Ru", "Ru", "Ru", "Ru", "Ru", "Ru", "Ru", "Ru", "Ru", "Ru", "Ru", "Ru", "Ru", "Ru"], "positions_A": [[-15.695, 0.355, 22.497], [-13.905, 1.402, 19.892], [-15.693, 0.353, 20.322], [-13.895, 1.399, 22.046], [-15.698, 2.437, 24.301], [-15.682, 2.417, 18.036], [-12.093, 0.358, 22.487], [-10.286, 1.392, 19.89], [-12.099, 0.368, 20.298], [-10.285, 1.388, 22.034], [-12.085, 2.436, 24.294], [-12.127, 2.488, 18.003], [-13.894, 3.479, 22.495], [-12.096, 4.523, 19.891], [-13.893, 3.479, 20.318], [-12.092, 4.524, 22.042], [-13.892, 5.558, 24.3], [-13.911, 5.545, 18.018], [-8.487, 0.348, 22.484], [-6.687, 1.396, 19.89], [-8.481, 0.343, 20.296], [-6.688, 1.392, 22.036], [-8.488, 2.43, 24.291], [-8.497, 2.442, 18.044], [-10.292, 3.473, 22.487], [-8.491, 4.5, 19.888], [-10.3, 3.469, 20.311], [-8.49, 4.509, 22.037], [-10.286, 5.556, 24.292], [-10.312, 5.541, 18.039], [-4.885, 0.354, 22.489], [-3.077, 1.397, 19.893], [-4.885, 0.358, 20.3], [-3.086, 1.394, 22.046], [-4.891, 2.434, 24.296], [-4.837, 2.46, 18.02], [-6.686, 3.474, 22.488], [-4.877, 4.515, 19.892], [-6.68, 3.471, 20.309], [-4.884, 4.518, 22.043], [-6.691, 5.555, 24.293], [-6.663, 5.512, 17.999], [0.002, 0.0, 15.348], [-2.104, 1.569, 15.324], [-4.221, 3.114, 15.345], [-6.32, -1.538, 15.343], [-8.415, 0.01, 15.305], [-10.51, 1.556, 15.303], [-10.879, -1.019, 15.079], [-0.364, 3.663, 15.042], [-2.469, 5.222, 15.082], [-4.572, 0.544, 15.043], [-6.678, 2.108, 15.043], [-8.775, 3.663, 15.054], [-10.831, 3.244, 13.395], [-0.321, 1.684, 13.395], [-2.423, 3.244, 13.395], [-4.525, 4.805, 13.395], [-6.627, 0.124, 13.395], [-8.729, 1.684, 13.395], [-9.133, -0.896, 13.079], [-11.235, 0.664, 13.079], [-0.724, 5.346, 13.079], [-2.826, 0.664, 13.079], [-4.929, 2.225, 13.079], [-7.031, 3.785, 13.079], [-9.05, 3.368, 11.329], [-11.152, -1.313, 11.329], [-0.641, 3.368, 11.329], [-2.743, 4.928, 11.329], [-4.845, 0.247, 11.329], [-6.948, 1.808, 11.329], [-7.351, -0.773, 11.01], [-9.453, 0.788, 11.01], [-11.556, 2.348, 11.01], [-1.045, 0.788, 11.01], [-3.147, 2.348, 11.01], [-5.249, 3.909, 11.01], [-7.268, 3.492, 9.258], [-9.37, -1.19, 9.258], [-11.472, 0.371, 9.258], [-0.962, 5.052, 9.258], [-3.064, 0.371, 9.258], [-5.166, 1.931, 9.258], [-5.57, -0.649, 8.952], [-7.672, 0.911, 8.952], [-9.774, 2.472, 8.952], [-11.876, -2.21, 8.952], [-1.366, 2.472, 8.952], [-3.468, 4.032, 8.952], [-5.486, 3.615, 7.284], [-7.589, -1.066, 7.284], [-9.691, 0.494, 7.284], [-11.793, 2.055, 7.284], [-1.282, 0.494, 7.284], [-3.384, 2.055, 7.284], [-3.788, -0.526, 7.018], [-5.89, 1.035, 7.018], [-7.992, 2.595, 7.018], [-10.095, -2.086, 7.018], [-12.197, -0.526, 7.018], [-1.686, 4.156, 7.018]]}}, {"contact_thickness": "12 planes", "contact_strains": [0.0399, -0.0354], "area_A2": 78.73, "weight": 0.5, "values": {"electron_barrier_eV": 0.109, "hole_barrier_eV": 2.772, "work_function_of_slab_underside_eV": 5.061, "vacuum_level_change_on_adding_sheet_eV": -0.366, "rigid_work_of_separation_J_per_m2": 0.492, "spacing_between_outer_planes_A": 2.684}, "largest_force_eV_per_A": 0.013, "structure_from_learned_potential": {"cell_A": [[0.0, 6.242, 0.0], [-12.613, -3.121, 0.0], [0.0, 0.0, 33.367]], "symbols": ["Zr", "Zr", "N", "N", "Cl", "Cl", "Zr", "Zr", "N", "N", "Cl", "Cl", "Zr", "Zr", "N", "N", "Cl", "Cl", "Zr", "Zr", "N", "N", "Cl", "Cl", "Zr", "Zr", "N", "N", "Cl", "Cl", "Zr", "Zr", "N", "N", "Cl", "Cl", "Zr", "Zr", "N", "N", "Cl", "Cl", "Ru", "Ru", "Ru", "Ru", "Ru", "Ru", "Ru", "Ru", "Ru", "Ru", "Ru", "Ru", "Ru", "Ru", "Ru", "Ru", "Ru", "Ru", "Ru", "Ru", "Ru", "Ru", "Ru", "Ru", "Ru", "Ru", "Ru", "Ru", "Ru", "Ru", "Ru", "Ru", "Ru", "Ru", "Ru", "Ru", "Ru", "Ru", "Ru", "Ru", "Ru", "Ru", "Ru", "Ru", "Ru", "Ru", "Ru", "Ru", "Ru", "Ru", "Ru", "Ru", "Ru", "Ru", "Ru", "Ru", "Ru", "Ru", "Ru", "Ru", "Ru", "Ru", "Ru", "Ru", "Ru", "Ru", "Ru", "Ru", "Ru", "Ru", "Ru", "Ru"], "positions_A": [[-15.68, 0.359, 24.568], [-13.9, 1.413, 21.957], [-15.675, 0.352, 22.378], [-13.883, 1.408, 24.101], [-15.687, 2.439, 26.367], [-15.666, 2.408, 20.094], [-12.083, 0.366, 24.554], [-10.272, 1.389, 21.95], [-12.096, 0.378, 22.334], [-10.272, 1.382, 24.084], [-12.074, 2.438, 26.355], [-12.13, 2.534, 20.011], [-13.882, 3.487, 24.564], [-12.086, 4.529, 21.953], [-13.881, 3.489, 22.367], [-12.08, 4.533, 24.095], [-13.884, 5.563, 26.362], [-13.941, 5.529, 20.013], [-8.476, 0.344, 24.556], [-6.677, 1.4, 21.964], [-8.464, 0.333, 22.344], [-6.681, 1.392, 24.098], [-8.486, 2.425, 26.355], [-8.484, 2.445, 20.111], [-10.284, 3.472, 24.556], [-8.482, 4.494, 21.958], [-10.296, 3.464, 22.362], [-8.481, 4.501, 24.095], [-10.279, 5.556, 26.354], [-10.313, 5.538, 20.098], [-4.873, 0.357, 24.564], [-3.07, 1.398, 21.957], [-4.881, 0.361, 22.35], [-3.077, 1.394, 24.102], [-4.884, 2.434, 26.363], [-4.809, 2.483, 20.066], [-6.671, 3.475, 24.564], [-4.86, 4.516, 21.962], [-6.664, 3.474, 22.365], [-4.87, 4.52, 24.104], [-6.685, 5.551, 26.359], [-6.626, 5.481, 20.003], [0.032, 0.009, 17.434], [-2.07, 1.602, 17.43], [-4.208, 3.125, 17.427], [-6.29, -1.507, 17.437], [-8.396, 0.019, 17.374], [-10.479, 1.573, 17.38], [-10.851, -0.991, 17.16], [-0.339, 3.688, 17.119], [-2.437, 5.26, 17.163], [-4.547, 0.572, 17.114], [-6.66, 2.134, 17.114], [-8.749, 3.688, 17.129], [-10.831, 3.244, 15.456], [-0.321, 1.684, 15.456], [-2.423, 3.244, 15.456], [-4.525, 4.805, 15.456], [-6.627, 0.124, 15.456], [-8.729, 1.684, 15.456], [-9.133, -0.896, 15.145], [-11.235, 0.664, 15.145], [-0.724, 5.346, 15.145], [-2.826, 0.664, 15.145], [-4.929, 2.225, 15.145], [-7.031, 3.785, 15.145], [-9.05, 3.368, 13.379], [-11.152, -1.313, 13.379], [-0.641, 3.368, 13.379], [-2.743, 4.928, 13.379], [-4.845, 0.247, 13.379], [-6.948, 1.808, 13.379], [-7.351, -0.773, 13.057], [-9.453, 0.788, 13.057], [-11.556, 2.348, 13.057], [-1.045, 0.788, 13.057], [-3.147, 2.348, 13.057], [-5.249, 3.909, 13.057], [-7.268, 3.492, 11.344], [-9.37, -1.19, 11.344], [-11.472, 0.371, 11.344], [-0.962, 5.052, 11.344], [-3.064, 0.371, 11.344], [-5.166, 1.931, 11.344], [-5.57, -0.649, 11.02], [-7.672, 0.911, 11.02], [-9.774, 2.472, 11.02], [-11.876, -2.21, 11.02], [-1.366, 2.472, 11.02], [-3.468, 4.032, 11.02], [-5.486, 3.615, 9.247], [-7.589, -1.066, 9.247], [-9.691, 0.494, 9.247], [-11.793, 2.055, 9.247], [-1.282, 0.494, 9.247], [-3.384, 2.055, 9.247], [-3.788, -0.526, 8.957], [-5.89, 1.035, 8.957], [-7.992, 2.595, 8.957], [-10.095, -2.086, 8.957], [-12.197, -0.526, 8.957], [-1.686, 4.156, 8.957], [-3.705, 3.739, 7.263], [-5.807, -0.943, 7.263], [-7.909, 0.618, 7.263], [-10.011, 2.178, 7.263], [-12.114, -2.503, 7.263], [-1.603, 2.178, 7.263], [-2.007, -0.402, 7.0], [-4.109, 1.158, 7.0], [-6.211, 2.719, 7.0], [-8.313, -1.962, 7.0], [-10.415, -0.402, 7.0], [-12.517, 1.158, 7.0]]}, "structure_after_dft": {"cell_A": [[0.0, 6.242, 0.0], [-12.613, -3.121, 0.0], [0.0, 0.0, 33.367]], "symbols": ["Zr", "Zr", "N", "N", "Cl", "Cl", "Zr", "Zr", "N", "N", "Cl", "Cl", "Zr", "Zr", "N", "N", "Cl", "Cl", "Zr", "Zr", "N", "N", "Cl", "Cl", "Zr", "Zr", "N", "N", "Cl", "Cl", "Zr", "Zr", "N", "N", "Cl", "Cl", "Zr", "Zr", "N", "N", "Cl", "Cl", "Ru", "Ru", "Ru", "Ru", "Ru", "Ru", "Ru", "Ru", "Ru", "Ru", "Ru", "Ru", "Ru", "Ru", "Ru", "Ru", "Ru", "Ru", "Ru", "Ru", "Ru", "Ru", "Ru", "Ru", "Ru", "Ru", "Ru", "Ru", "Ru", "Ru", "Ru", "Ru", "Ru", "Ru", "Ru", "Ru", "Ru", "Ru", "Ru", "Ru", "Ru", "Ru", "Ru", "Ru", "Ru", "Ru", "Ru", "Ru", "Ru", "Ru", "Ru", "Ru", "Ru", "Ru", "Ru", "Ru", "Ru", "Ru", "Ru", "Ru", "Ru", "Ru", "Ru", "Ru", "Ru", "Ru", "Ru", "Ru", "Ru", "Ru", "Ru", "Ru"], "positions_A": [[-15.687, 0.357, 24.543], [-13.896, 1.404, 21.94], [-15.685, 0.355, 22.368], [-13.887, 1.401, 24.093], [-15.691, 2.439, 26.347], [-15.673, 2.419, 20.079], [-12.085, 0.36, 24.534], [-10.278, 1.393, 21.937], [-12.091, 0.37, 22.344], [-10.277, 1.39, 24.081], [-12.077, 2.438, 26.341], [-12.12, 2.489, 20.049], [-13.886, 3.481, 24.541], [-12.088, 4.524, 21.938], [-13.886, 3.481, 22.364], [-12.084, 4.525, 24.089], [-13.884, 5.56, 26.346], [-13.902, 5.548, 20.066], [-8.479, 0.35, 24.53], [-6.679, 1.398, 21.938], [-8.474, 0.345, 22.342], [-6.68, 1.394, 24.082], [-8.48, 2.432, 26.337], [-8.49, 2.445, 20.089], [-10.284, 3.475, 24.534], [-8.483, 4.502, 21.935], [-10.291, 3.471, 22.357], [-8.482, 4.511, 24.083], [-10.278, 5.558, 26.339], [-10.304, 5.542, 20.082], [-4.877, 0.356, 24.535], [-3.069, 1.399, 21.94], [-4.877, 0.36, 22.345], [-3.078, 1.396, 24.093], [-4.883, 2.436, 26.343], [-4.828, 2.462, 20.064], [-6.678, 3.476, 24.535], [-4.869, 4.516, 21.939], [-6.672, 3.473, 22.355], [-4.876, 4.52, 24.09], [-6.683, 5.557, 26.339], [-6.655, 5.513, 20.046], [0.009, 0.002, 17.404], [-2.098, 1.572, 17.38], [-4.216, 3.117, 17.403], [-6.314, -1.535, 17.397], [-8.409, 0.01, 17.363], [-10.504, 1.56, 17.359], [-10.875, -1.015, 17.132], [-0.363, 3.663, 17.096], [-2.466, 5.225, 17.135], [-4.57, 0.546, 17.096], [-6.676, 2.108, 17.096], [-8.772, 3.665, 17.107], [-10.831, 3.244, 15.449], [-0.321, 1.684, 15.449], [-2.423, 3.244, 15.449], [-4.525, 4.805, 15.449], [-6.627, 0.124, 15.449], [-8.729, 1.684, 15.449], [-9.133, -0.896, 15.138], [-11.235, 0.664, 15.138], [-0.724, 5.346, 15.138], [-2.826, 0.664, 15.138], [-4.929, 2.225, 15.138], [-7.031, 3.785, 15.138], [-9.05, 3.368, 13.374], [-11.152, -1.313, 13.374], [-0.641, 3.368, 13.374], [-2.743, 4.928, 13.374], [-4.845, 0.247, 13.374], [-6.948, 1.808, 13.374], [-7.351, -0.773, 13.05], [-9.453, 0.788, 13.05], [-11.556, 2.348, 13.05], [-1.045, 0.788, 13.05], [-3.147, 2.348, 13.05], [-5.249, 3.909, 13.05], [-7.268, 3.492, 11.352], [-9.37, -1.19, 11.352], [-11.472, 0.371, 11.352], [-0.962, 5.052, 11.352], [-3.064, 0.371, 11.352], [-5.166, 1.931, 11.352], [-5.57, -0.649, 11.026], [-7.672, 0.911, 11.026], [-9.774, 2.472, 11.026], [-11.876, -2.21, 11.026], [-1.366, 2.472, 11.026], [-3.468, 4.032, 11.026], [-5.486, 3.615, 9.26], [-7.589, -1.066, 9.26], [-9.691, 0.494, 9.26], [-11.793, 2.055, 9.26], [-1.282, 0.494, 9.26], [-3.384, 2.055, 9.26], [-3.788, -0.526, 8.961], [-5.89, 1.035, 8.961], [-7.992, 2.595, 8.961], [-10.095, -2.086, 8.961], [-12.197, -0.526, 8.961], [-1.686, 4.156, 8.961], [-3.705, 3.739, 7.293], [-5.807, -0.943, 7.293], [-7.909, 0.618, 7.293], [-10.011, 2.178, 7.293], [-12.114, -2.503, 7.293], [-1.603, 2.178, 7.293], [-2.007, -0.402, 7.024], [-4.109, 1.158, 7.024], [-6.211, 2.719, 7.024], [-8.313, -1.962, 7.024], [-10.415, -0.402, 7.024], [-12.517, 1.158, 7.024]]}}], "notes_on_the_results": {"notes": ["in the slab's own method the sheet's conduction edge lies at −0.15 eV from the Fermi level, so with 0.1 eV of smearing electrons enter that band and hold the Fermi level there; the electron barrier uses HSE06's edge with its spin–orbit shift, which lies at +0.26 eV from that one"]}, "run_times": ["starting structure from the learned potential PET-MAD, 2 runs (102 to 114 atoms): 112 to 138 s each on 16 vCPUs (AMD EPYC).", "r²SCAN+rVV10 relaxation in our DFT code, 2 runs (102 to 114 atoms): 378 to 413 s each on 60 vCPUs (AMD EPYC, Intel Xeon).", "r²SCAN+rVV10 single point in our DFT code, 2 runs (102 to 114 atoms): 163 to 196 s each on 60 vCPUs (AMD EPYC, Intel Xeon).", "r²SCAN+rVV10 single points on the whole and its two parts in our DFT code, 2 runs (102 to 114 atoms): 134 to 209 s each on 60 vCPUs (Intel Xeon)."]}